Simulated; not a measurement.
{"formula": "SrAg3Sn", "space_group": "Cm", "property": "relaxed structure and formation energy", "method": {"name": "r²SCAN", "program": "dft", "known_error": "On alloys and other crystals with few anions or none in our tests, it missed measured formation enthalpies by 0.05 eV per atom and volumes by 1.5% on average. Its competing phases and elements may have used any of our builds. Put on one zero, their energies agreed within 0.13 meV per atom in nine of ten, but about one magnetic run in fifty ended in another state."}, "notes": ["The values with spin–orbit coupling rest on a further run, with no atom moved. All the others leave it out.", "The hull is built from a list of measured and predicted phases of these elements, in the same method. Most of those were relaxed by a learned potential and then loosely by DFT, which in a few left the potential's cell as it was.", "In our tests the cohesive energies of 22 transition metals missed by 0.4 eV per atom on average, and a compound carries its elements' errors in proportion.", "The states at the Fermi level are averaged over about 0.1 eV.", "A label such as Ag1 counts that element's sites, in the structure's order.", "The formation energy is relative to fcc Sr (ferromagnetic in r²SCAN, unlike the real metal; the moments lower that metal by about 8 meV per Sr atom), fcc Ag and grey Sn.", "Our list of phases has no other structure of this formula, so none was compared.", "r²SCAN puts grey tin, the reference for Sn, about 0.1 eV per atom too far below white tin, the metal (against the real difference in Mehl et al., arXiv:2010.07168). So a metal's formation energy can be about 0.1 eV too high for each Sn atom, as our fit to measured intermetallics also finds, with a wide scatter. That changes its energy above the hull only where elemental Sn is a competing phase."], "values": {"formation_energy_eV_per_atom": -0.249, "energy_above_hull_meV_per_atom": 97, "cohesive_energy_eV_per_atom": 2.98, "band_gap_eV": 0.0, "states_at_fermi_level_per_eV_per_atom": 0.36, "unenhanced_sommerfeld_coefficient_mJ_per_K2_per_mol_of_atoms": 0.84, "density_g_per_cm3": 7.13, "volume_Å3_per_atom": 24.67, "magnetic_order": "none", "formation_energy_with_spin_orbit_eV_per_atom": -0.249, "band_gap_with_spin_orbit_eV": 0.0, "states_at_fermi_level_with_spin_orbit_per_eV_per_atom": 0.36, "dimensions_of_bonding": 3, "is_polar": true, "nearest_neighbours_Å": {"Ag–Sn": 2.72, "Sr–Ag": 3.39}, "neighbours": {"Sr": "12 Ag at 3.39 to 3.69 Å and 4 Sn (1 at 3.61, 1 at 3.64 and 2 at 3.70 Å) [1 more Sn at 4.09 Å]", "Ag1": "1 Sn at 2.72 Å, 4 Ag (2 at 2.78 and 2 at 2.79 Å) and 4 Sr (1 at 3.61, 1 at 3.65 and 2 at 3.69 Å)", "Ag2": "2 Sn at 2.74 and 2.75 Å, 3 Ag (1 at 2.78, 1 at 2.79 and 1 at 2.95 Å) and 4 Sr at 3.39 to 3.66 Å [2 more Ag at 3.64 Å]", "Sn": "5 Ag (1 at 2.72, 2 at 2.74 and 2 at 2.75 Å) and 4 Sr (1 at 3.61, 1 at 3.64 and 2 at 3.70 Å) [1 more Sr at 4.09 Å]"}, "lowest_mixture_of_other_formulas": [{"formula": "SrAgSn", "space_group": "Imm2", "share_of_atoms": 0.6, "formation_energy_eV_per_atom": -0.578, "structure_is_by_analogy": true}, {"formula": "Ag", "share_of_atoms": 0.4}], "energy_above_that_mixture_meV_per_atom": 97}, "structure": {"cell": {"a": 7.208, "b": 6.876, "c": 6.126, "beta": 125.65}, "sites": [["Sr", "2a", 0, 0, 0], ["Ag", "2a", 0.3333, 0, 0.7328], ["Ag", "4b", 0.4954, 0.2147, 0.4919], ["Sn", "2a", 0.6689, 0, 0.2699]], "relaxed_in": "r²SCAN", "before_relaxation": {"source": "a calculated one from the Alexandria database", "space_group": "Cm", "cell": {"a": 7.411, "b": 6.931, "c": 6.029, "beta": 125.34}, "sites": [["Sr", "2a", 0, 0, 0], ["Ag", "2a", 0.3245, 0, 0.7309], ["Ag", "4b", 0.4948, 0.2127, 0.4901], ["Sn", "2a", 0.6757, 0, 0.2696]]}}, "notes_on_the_results": {"notes": ["DFT reaches this structure both by itself and after a learned potential has taken the relaxation's first steps. No distortion of lower symmetry was looked for, except any that an order of spins or orbitals brings, so the crystal may be unstable against one.", "No lower state came from starting with parallel spins."]}, "run_times": {"relaxation_and_ground_state": ["The learned potential PET-MAD, first guess at the structure, which DFT may not use (5 atoms): 15 s on 4 vCPUs (AMD EPYC).", "r²SCAN single point, 6 runs (5 atoms): from 7 s (75 k-points, spin-polarised) to 29 s (800 k-points) on 4 vCPUs (AMD EPYC), summing to 85 s.", "r²SCAN relaxation, 2 runs (5 atoms): 11 s (300 k-points, 4 steps) and 18 s (336 k-points, 8 steps) on 16 vCPUs.", "r²SCAN relaxation (5 atoms, 120 k-points, 4 steps): 10 s on 4 vCPUs (AMD EPYC).", "r²SCAN single point with band energies (5 atoms, 384 k-points, bands at 496 k-points): 21 s on 16 vCPUs (AMD EPYC).", "r²SCAN single point with density of states (5 atoms, 147 k-points, 1,176-point k-mesh for the density of states): 28 s on 4 vCPUs (AMD EPYC).", "r²SCAN+SOC single point with density of states (5 atoms, 147 k-points, 1,176-point k-mesh for the density of states): 33 s on 16 vCPUs (AMD EPYC).", "Together these used 31 vCPU-minutes."]}}